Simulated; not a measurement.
{"title": "A matched pair for the selective deposition of HfO₂: Hf(NMe₂)₄, with SiMe₃Cl as the inhibitor, on W(110) and on HfO₂", "precursor": "Hf(NMe₂)₄ [tetrakis(dimethylamido)hafnium]", "inhibitor": "SiMe₃Cl [chlorotrimethylsilane]", "co-reactant": "H₂O [water]", "series": ["Selective deposition: Hf(NMe₂)₄ [tetrakis(dimethylamido)hafnium], after each inhibitor, on two surfaces. The first is bare W(110), and the second is amorphous HfO₂ with 6.7 OH per nm²"], "method": "Plane-wave PAW DFT, on periodic slabs. Learned potentials quenched any glass and proposed the poses and paths, and r²SCAN+rVV10 refined the lowest, so it gives the structures, bond lengths and charges. The other functionals' energies are single points on those structures, with hybrids only where the slab has a gap. A lower pose or path may exist, and only a few sorts of first reaction were searched. On a layer those were up to three sorts at what is left of the surface, and one attack on the inhibitor.", "known_errors": "Such calculations failed our test of whether they predict a measured selectivity. A kinetic rule, which we fixed beforehand, turned their energies into a call of growth on one surface, on the other, or with no selectivity. It was right for 22 of 50 published cases (44%), where always saying “no selectivity” is right for 25. Of the 25 selective cases it got 6 and had 3 backwards, and it called 9 of the other 25 selective. Where all the functionals agreed it was right for 19 of 38. On 24 further cases it got 11, as does that same guess. This tests the slabs, the energies and that rule together, and says nothing of any one energy's accuracy. The simpler comparisons of rates that are given here weren't tested themselves, and neither they nor the methods' agreement should be read as a forecast of whether or where a film grows. Each surface is one small, ideal patch, which is taken to stay as it is. A rate is that of the most reactive site that was found, however scarce, so a face with few such sites can seem as reactive as one with many. Steps, grain boundaries, dirt, later reactions, the precursor's decomposition in the gas and the growth of nuclei are left out, so a ratio of first steps' rates isn't a film's selectivity. This method's transition states missed our check against measurements: r²SCAN+rVV10 put 18 of 19, mostly of small molecules on silicon and metals, lower against the gas than experiments do, and was off by 0.38 eV on average (76% of their mean size, or 3.7 decades in a rate at 250 °C), and rev-vdW-DF2 by 0.30 eV (59%). A second check judged r²SCAN+rVV10's mean errors by pass marks that we fixed beforehand. Its measurements are mostly of small molecules, and its desorptions mostly of weakly bound ones, near 200 K. The 55 free-energy barriers to desorption from metals were 22% off, mostly too high, which passes, but is no better than guessing one value for all (rev-vdW-DF2 was 30% off, mostly too low, and misses). Without Au and Ag r²SCAN+rVV10's error is 32%, which would miss. The 31 on bare oxides and graphite were 18% off, which passes (rev-vdW-DF2 was 29% off, and misses). The 20 prefactors of desorption were 1.5 decades off, mostly too high, which only just passes, but is no better than guessing one value for all. The 16 free-energy barriers to a first reaction on metals were 26% off, mostly too low, which misses (rev-vdW-DF2 was 26% off, mostly too low, and misses). The 14 free-energy barriers to a layer's decomposition on metals were 51% off, mostly too high, which misses, and is no better than guessing one value for all (rev-vdW-DF2 was 50% off, and misses). The worst was four times too high, in a perfect layer that left its fragments no free site, and 3 more layers gave no value. The 10 chances that a precursor reacts at a collision were 4.2 decades off, too high in 8, which misses, and is no better than guessing one value for all (rev-vdW-DF2 was 4.0 decades off, too high in 8, and misses). About half of those references are our estimates from the dose that saturates a face, whereas the calculation is for its best site. The 12 chances that H₂ or CH₄ reacts at a collision with a metal were 1.6 decades off, too high in 12, which passes (rev-vdW-DF2 was 1.0 decades off, too high in 10, and passes). The 43 full layers' densities were 27% off, which misses. On metals the outcome was right for 42 of 43 molecules that react on heating, and 18 of 27 that leave whole, which misses. Another 5 of its slowest cases hadn't ended. No rate was checked for a precursor of Mo, Ru or Hf, on a native oxide, or for any precursor on a layer.", "definitions": "Energies are electronic ones, in eV, with no zero-point term. A binding energy, a top and a reaction energy count from the surface and the molecule apart, and are negative where they lie lower. A reaction's top is its highest saddle, or what stands in for one, and its products may lie higher still. Its barrier is that top above the whole molecule's bound state, as it's given. No barrier was searched between that state and the gas or a path's start, so the desorption barrier is taken as the binding's size. A reaction's values are those of the site where its path was followed, and its product may lie lower at another. A table of the fastest reaction's rates takes each method's own fastest at each temperature. But on a layer each reaction's way in from the gas was followed too, and gives the top where it's the harder step. A layer's loss counts from the intact layer, with any co-reactant apart. It's that of one of the better-held molecules, so a weaker one may go sooner, and the last ones later. A method that has no value for it is given r²SCAN+rVV10's in the fates. Those and the uptakes are a freshly dosed layer's, before any co-reactant. A star marks what is bound to the surface, and ·H a molecule or ligand that has taken up a hydrogen.", "rates": {"about": "Rates are by transition-state theory, from each named method's energies on r²SCAN+rVV10's structures, with a value for each temperature. The spread is the range of the methods' logarithms. rev-vdW-DF2 and optB88-vdW are close kin, so their agreement shows little. Gases are ideal, with their translation, rigid rotation, symmetry number and spin. Calculated vibrations are r²SCAN+rVV10's harmonic ones, of the whole molecule and of the surface's light atoms that it engages. A small imaginary one counts as real, and any under 50 cm⁻¹ is raised to that. Estimated vibrations come from a rule of ours, which turns a gas's rigid motions into soft vibrations and is fitted to calculated ones, so their prefactors are only typical ones. On 919 calculated states, most of them outside that fit, it misses the free energy's thermal part by 12% on average (about 13-fold in a rate at 280 °C), and by far more with bulky ligands, so it's shifted to match a like calculated state where there is one. For a bulky precursor that is bonded or reacting on an insulator's layer, that shift instead comes from fits of ours to how tightly its structure is held, made on about 4,000 calculated states. With each face left out in turn, they miss those states' thermal part by 5% on average (about threefold in a rate at 250 °C). They're less sure in the most crowded states, and at a top that is no saddle. On a conductor's layer the same fits are used, and are less sure, since they were made on insulators. They're corrected there by half of their mean miss on the clean face, for that precursor or else for others. Every site is taken to cover 0.2 nm², to match the calculated one, to ignore its neighbours and to trap each molecule that strikes it while it's empty. Desorption follows from that by detailed balance. “At once” marks a constant over kT/h, about 10¹³ s⁻¹, where this theory fails and no spread is given. A reaction's rate is how fast an unreacted site is converted for good, if that were its only reaction. A product can fall back until its by-product leaves, or until a further step uses it up, which is assumed to take a second. Only the time that a site spends unreacted is counted, so a rate can exceed that step's. A reaction with no barrier, whose product lies below the bound molecule, is taken straight from the gas, with no wait as that molecule, so its rate is an upper limit. A layer's group that leaves as a molecule counts as lost only once it's in the gas. An H atom that splits off an arriving molecule on a metal is assumed not to return. The rate includes the wait for a molecule, so it can't exceed the collisions, and methods that all reach that limit may still differ on the barrier. Tunnelling, other conformers and a weakly bound molecule's free gliding are left out, so the spread isn't the whole error. These are single steps on an ideal face, and not rates of growth.", "celsius": [150, 250, 350], "pressures_Pa": {"precursor": 10, "inhibitor": 100, "co-reactant": 100}}, "surfaces": {"W(110)": {"is": "bare W(110)", "work_function_eV": {"r²SCAN+rVV10": 4.99}}, "HfO₂": {"is": "amorphous HfO₂ with 6.7 OH per nm²", "note": "This is one patch of 1.2 nm² of one glass, whose sites differ from each other and from other patches'.", "slab's_band_edges_from_the_vacuum_eV": {"r²SCAN+rVV10": {"highest_filled": -5.69, "lowest_empty": -1.4}, "HSE06-D3(BJ)": {"highest_filled": -6.39, "lowest_empty": -1.07}}}}, "precursor_on_the_clean_surfaces": {"W(110)": {"cell": "1.13 nm², 64 atoms before the gas, 3×3 k-points and 510 eV", "whole_molecule": {"held_by": "3 bonds between its Hf and the face's W and 3 bonds between its N and the face's W", "shortest_distances_Å": {"its Hf to the face's W": 2.97, "its N to the face's W": 2.3}, "its_most_stretched_bond": "Hf–N, by 7%", "bader_charge_of_the_bound_molecule_e": -0.37, "binding_energy_eV": {"r²SCAN+rVV10": -4.02, "rev-vdW-DF2": -3.41, "optB88-vdW": -3.36, "spread": "0.66 eV (16%)"}, "vibrations": "calculated", "desorption": {"log10_rate_constant_per_second": {"r²SCAN+rVV10": [-23.7, -14.6, -8.5], "rev-vdW-DF2": [-16.6, -8.8, -3.6], "optB88-vdW": [-15.9, -8.3, -3.2], "spread": [7.8, 6.3, 5.3]}}}, "fastest_reaction_by_r²SCAN+rVV10_at_250_C": {"equation": "Hf(NMe₂)₄ → C₈H₂₃HfN₄* + H*, by C–H scission", "sort": "scission of one of its C–H bonds", "lengths_at_its_top_Å": {"C–H, parting": 1.48}, "bader_charge_of_the_gas's_atoms_at_its_end_e": -1.24, "reaction_energy_eV": {"r²SCAN+rVV10": -4.89, "rev-vdW-DF2": -4.13, "optB88-vdW": -3.96, "spread": "0.93 eV (19%)"}, "vibrations": "calculated"}, "other_reactions": [{"equation": "Hf(NMe₂)₄ → Hf(NMe₂)₃* + NMe₂*", "doubts": ["Some of these results are doubtful; see the notes after them."], "r²SCAN+rVV10": {"reaction_energy_eV": -4.24}, "notes_on_the_results": {"doubts": ["At 250 °C its product mostly falls back.", "One of its bonds parts where no saddle was located, so its saddle is that of another stage."]}}]}, "HfO₂": {"cell": "1.19 nm², 105 atoms before the gas, 1×1 k-points and 540 eV", "doubts": ["Some of these results are doubtful; see the notes after them."], "whole_molecule": {"held_by": "1 bond between its Hf and the face's O, 1 bond between its N and the face's Hf and 1 hydrogen bond between its N and the face's H", "shortest_distances_Å": {"its Hf to the face's O": 2.13, "its N to the face's Hf": 2.33, "its N to the face's H": 1.88}, "its_most_stretched_bond": "Hf–N, by 11%", "bader_charge_of_the_bound_molecule_e": 0.07, "binding_energy_eV": {"r²SCAN+rVV10": -2.19, "rev-vdW-DF2": -1.83, "optB88-vdW": -2.14, "HSE06-D3(BJ)": -2.18, "ωB97M-V": -2.24, "spread": "0.41 eV (19%)"}, "vibrations": "calculated", "desorption": {"log10_rate_constant_per_second": {"r²SCAN+rVV10": [-2.5, 2.2, 5.5], "rev-vdW-DF2": [1.7, 5.7, 8.3], "optB88-vdW": [-1.9, 2.7, 5.9], "HSE06-D3(BJ)": [-2.4, 2.3, 5.5], "ωB97M-V": [-3.2, 1.7, 5.0], "spread": [4.9, 4.0, 3.3]}}}, "fastest_reaction_by_r²SCAN+rVV10_at_250_C": {"equation": "O–H* + Hf(NMe₂)₄ → O–Hf(NMe₂)₃* + HNMe₂", "doubts": ["Some of these results are doubtful; see the notes after them."], "sort": "exchange of its NMe₂ with the face's O–H", "lengths_at_its_top_Å": {"O–H, parting": 1.1, "H–N, forming": 1.5, "Hf–O, forming": 2.56}, "desorption_barrier_of_the_by_product_eV": {"r²SCAN+rVV10": 1.08, "rev-vdW-DF2": 0.94, "optB88-vdW": 1.08, "HSE06-D3(BJ)": 0.92, "ωB97M-V": 1.17, "spread": "0.25 eV (23%)"}, "vibrations": "calculated and estimated", "notes_on_the_results": {"doubts": ["Another proposed path, which might be lower, came to nothing in DFT."]}}, "other_reactions": [{"equation": "Hf(NMe₂)₄ → HfC₈H₂₄N₄(H)*, with what it took from the face in brackets", "no_result": "DFT followed it, but its top, its product or its rate was unsound, so its values are left out. As calculated it wasn't clearly faster than those that are given, though it might be."}, {"equation": "Hf(NMe₂)₄ → Hf(NMe₂)₃* + NMe₂*", "no_result": "DFT followed it, but its top, its product or its rate was unsound, so its values are left out. As calculated it wasn't clearly faster than those that are given, though it might be."}], "notes_on_the_results": {"doubts": ["The face has rearranged under the bound molecule, in that 1 of its Hf–O bonds parted. The binding includes that, and no barrier to it was searched for."]}}}, "inhibitor_on_the_clean_surfaces": {"W(110)": {"cell": "1.13 nm², 64 atoms before the gas, 3×3 k-points and 510 eV", "whole_molecule": {"held_by": "1 bond between its Cl and the face's W", "shortest_distances_Å": {"its Cl to the face's W": 2.64}, "its_most_stretched_bond": "Si–Cl, by 3%", "bader_charge_of_the_bound_molecule_e": -0.03, "binding_energy_eV": {"r²SCAN+rVV10": -0.8, "rev-vdW-DF2": -0.66, "optB88-vdW": -0.73, "spread": "0.14 eV (18%)"}, "vibrations": "calculated", "desorption": {"log10_prefactor_per_second_at_250_C": 15.9, "log10_rate_constant_per_second": {"r²SCAN+rVV10": [7.5, 9.1, 10.2], "rev-vdW-DF2": [9.1, 10.4, 11.3], "optB88-vdW": [8.3, 9.8, 10.7], "spread": [1.6, 1.3, 1.1]}}}, "fastest_reaction_by_r²SCAN+rVV10_at_250_C": {"equation": "SiMe₃Cl → C₃H₈ClSi* + H*, by C–H scission", "sort": "scission of one of its C–H bonds", "lengths_at_its_top_Å": {"C–H, parting": 1.48}, "bader_charge_of_the_gas's_atoms_at_its_end_e": -1.09, "reaction_energy_eV": {"r²SCAN+rVV10": -1.8, "rev-vdW-DF2": -1.44, "optB88-vdW": -1.33, "spread": "0.47 eV (26%)"}, "vibrations": "calculated and estimated", "log10_prefactor_per_second_at_250_C": 12.2}, "other_reactions": [{"equation": "SiMe₃Cl → SiMe₃* + Cl*", "doubts": ["Some of these results are doubtful; see the notes after them."], "r²SCAN+rVV10": {"reaction_energy_eV": -2.56}, "notes_on_the_results": {"doubts": ["Its reaction energy is that of a lower form of the product, to which no way was calculated."]}}, {"equation": "SiMe₃Cl → SiC₃H₉* + Cl*", "doubts": ["Some of these results are doubtful; see the notes after them."], "r²SCAN+rVV10": {"reaction_energy_eV": -2.56}, "notes_on_the_results": {"doubts": ["Its reaction energy is that of a lower form of the product, to which no way was calculated."]}}]}, "HfO₂": {"cell": "1.19 nm², 105 atoms before the gas, 1×1 k-points and 540 eV", "whole_molecule": {"held_by": "1 bond between its Cl and the face's Hf", "shortest_distances_Å": {"its Cl to the face's Hf": 3.07}, "bader_charge_of_the_bound_molecule_e": 0.02, "binding_energy_eV": {"r²SCAN+rVV10": -0.86, "rev-vdW-DF2": -0.71, "optB88-vdW": -0.94, "HSE06-D3(BJ)": -1.03, "ωB97M-V": -0.94, "spread": "0.32 eV (37%)"}, "vibrations": "calculated", "desorption": {"log10_prefactor_per_second_at_250_C": 16.3, "log10_rate_constant_per_second": {"r²SCAN+rVV10": [7.4, 9.1, 10.2], "rev-vdW-DF2": [9.1, 10.5, 11.4], "optB88-vdW": [6.4, 8.4, 9.6], "HSE06-D3(BJ)": [5.3, 7.4, 8.9], "ωB97M-V": [6.4, 8.3, 9.6], "spread": [3.8, 3.1, 2.5]}}}, "fastest_reaction_by_r²SCAN+rVV10_at_250_C": {"equation": "O–H* + SiMe₃Cl → O–SiMe₃* + HCl", "doubts": ["Some of these results are doubtful; see the notes after them."], "sort": "exchange of its Cl with the face's O–H", "lengths_at_its_top_Å": {"O–H, parting": 0.97, "Si–Cl, parting": 2.36, "H–Cl, forming": 2.22, "Si–O, forming": 2.04}, "vibrations": "calculated", "log10_prefactor_per_second_at_250_C": 12.1, "notes_on_the_results": {"doubts": ["Another proposed path, which might be lower, came to nothing in DFT."]}}, "other_reactions": [{"equation": "SiMe₃Cl → SiMe₃* + Cl*", "doubts": ["Some of these results are doubtful; see the notes after them."], "r²SCAN+rVV10": {"reaction_energy_eV": -1.61}, "notes_on_the_results": {"doubts": ["A path with a saddle 0.13 eV lower was passed over, for its poorer product or its other stages.", "Its reaction energy is that of a lower form of the product, to which no way was calculated."]}}]}}, "inhibitor_layers": {"W(110)": {"form": "a layer of SiC₃H₉ and Cl from SiMe₃Cl, held by Si–W bonds (SiMe₃Cl → SiC₃H₉* + Cl*)", "doubts": ["Some of these results are doubtful; see the notes after them."], "molecules_in_the_cell": 3, "molecules_per_nm2": 2.0, "height_Å": 4.4, "bonds_to_the_face_of_its_largest_fragment": {"Si–W": {"for_each_molecule": 3.0, "mean_Å": 2.71}, "C–W": {"for_each_molecule": 2.0, "mean_Å": 2.65}}, "share_of_the_face_hidden_from_above": 0.83, "widest_opening_from_above_Å": 2.1, "widest_opening_with_one_missing_Å": 5.0, "energy_of_adding_the_first_eV": {"r²SCAN+rVV10": -2.41, "rev-vdW-DF2": -2.08, "optB88-vdW": -1.95, "spread": "0.46 eV (19%)"}, "loss_by_heat": {"equation": "C₃H₉Si* → CH₃* + C₂H₆Si*", "doubts": ["Only the scission of one of each molecule's Si–C bonds was searched. Its other bonds may part far sooner.", "Some of these results are doubtful; see the notes after them."], "reaction_energy_eV": {"r²SCAN+rVV10": 0.49, "rev-vdW-DF2": 0.47, "optB88-vdW": 0.51, "spread": "0.04 eV (8%)"}, "vibrations": "calculated and estimated", "log10_rate_of_crossing_its_top_per_molecule_per_second": {"r²SCAN+rVV10": [4.9, 6.5, 7.6], "rev-vdW-DF2": [5.3, 6.8, 7.8], "optB88-vdW": [5.0, 6.5, 7.6], "spread": [0.4, 0.3, 0.2]}, "notes_on_the_results": {"doubts": ["By r²SCAN+rVV10 at 250 °C its product mostly falls back, so its rate of crossing is an upper limit on its decomposing by this path.", "In C₃H₉Si* → CH₃* + C₂H₆Si* nothing was followed to the gas. Its products lie where the path ended, which may be far above their lowest places. So the molecule may decompose nearly as fast as it crosses that top."]}}, "loss_by_H₂O": {"equation": "C₃H₉Si* + H₂O → C₃H₁₀Si + OH*", "doubts": ["Some of these results are doubtful; see the notes after them."], "reaction_energy_with_the_by_product_in_the_gas_eV": {"r²SCAN+rVV10": 0.21, "rev-vdW-DF2": 0.05, "optB88-vdW": -0.09, "spread": "0.30 eV (143%)"}, "vibrations": "calculated", "log10_rate_per_molecule_per_second": {"r²SCAN+rVV10": [-8.9, -3.6, -0.1], "rev-vdW-DF2": [-4.5, -0.1, 2.9], "optB88-vdW": [-3.1, 1.1, 3.5], "spread": [5.8, 4.7, 3.6]}, "notes_on_the_results": {"doubts": ["Its path passes through a minimum at -2.02 eV in r²SCAN+rVV10, and its rate includes the wait there, with another state's vibrations standing in for that minimum's.", "This is of H₂O's binding. The face has rearranged under the bound molecule, in that 3 of its W–Cl bonds parted. The binding includes that, and no barrier to it was searched for."]}}, "notes_on_the_results": {"doubts": ["The program warned of the cell with 1 molecule (density in vacuum).", "The program warned of the cell with 2 molecules (density in vacuum).", "The program warned of the cell with 3 molecules (density in vacuum).", "The program warned of the cell with 4 molecules (density in vacuum).", "The program warned of the layer with a hole (density in vacuum)."]}}, "HfO₂": {"height_Å": 3.5, "bonds_to_the_face": {"Si–O": {"for_each_molecule": 1.0, "mean_Å": 1.66}}, "share_of_the_face_hidden_from_above": 0.76, "widest_opening_from_above_Å": 3.6, "widest_opening_with_one_missing_Å": 5.1, "face's_protons_left_in_the_cell": {"O–H": 5}, "energy_of_adding_the_first_eV": {"r²SCAN+rVV10": -0.29, "rev-vdW-DF2": -0.22, "optB88-vdW": -0.38, "HSE06-D3(BJ)": -0.42, "ωB97M-V": -0.36, "spread": "0.20 eV (69%)"}, "loss_by_heat": {"equation": "C₃H₉OSi* + H* → C₃H₁₀OSi", "note": "In r²SCAN+rVV10 its top is crossed far faster than this, and the rate is set by the escape of what leaves.", "reaction_energy_with_the_by_product_adsorbed_eV": {"r²SCAN+rVV10": 0.79, "rev-vdW-DF2": 0.72, "optB88-vdW": 0.72, "HSE06-D3(BJ)": 0.78, "ωB97M-V": 0.82, "spread": "0.10 eV (13%)"}, "reaction_energy_with_the_by_product_in_the_gas_eV": {"r²SCAN+rVV10": 2.28, "rev-vdW-DF2": 2.01, "optB88-vdW": 2.25, "HSE06-D3(BJ)": 2.31, "ωB97M-V": 2.36, "spread": "0.35 eV (15%)"}, "vibrations": "calculated", "log10_rate_per_molecule_per_second": {"r²SCAN+rVV10": [-7.8, -2.8, 0.5], "rev-vdW-DF2": [-4.7, -0.3, 2.6], "optB88-vdW": [-7.5, -2.6, 0.7], "HSE06-D3(BJ)": [-8.2, -3.1, 0.2], "ωB97M-V": [-8.8, -3.6, -0.2], "spread": [4.1, 3.3, 2.8]}}, "loss_by_H₂O": {"equation": "C₃H₉OSi* + H₂O → C₃H₁₀OSi + OH*", "reaction_energy_with_the_by_product_in_the_gas_eV": {"r²SCAN+rVV10": 0.47, "rev-vdW-DF2": 0.45, "optB88-vdW": 0.6, "HSE06-D3(BJ)": 0.62, "ωB97M-V": 0.55, "spread": "0.17 eV (36%)"}, "vibrations": "calculated", "log10_rate_per_molecule_per_second": {"r²SCAN+rVV10": [0.6, 1.0, 1.1], "rev-vdW-DF2": [0.1, 0.3, 0.5], "optB88-vdW": [0.1, 0.5, 0.6], "HSE06-D3(BJ)": [-0.7, -0.3, 0.0], "ωB97M-V": [-0.4, 0.2, 0.4], "spread": [1.3, 1.3, 1.1]}}}}, "precursor_on_a_full_layer": {"W(110)": {"note": "These take the layer as given, though r²SCAN+rVV10 doesn't show it to stay at 150 or 250 or 350 °C.", "cell": "1.48 nm², with 126 atoms in the slab and its layer, 2×2 k-points and a cutoff of 510 eV", "doubts": ["Some of these results are doubtful; see the notes after them."], "whole_molecule": {"held_by": "no bond or hydrogen bond, going by distances", "shortest_distances_Å": {"its H to an inhibitor's H": 2.23}, "height_of_its_Hf_above_the_undisturbed_layer's_highest_heavy_atom_Å": 2.8, "bader_charge_of_the_bound_molecule_e": -0.01, "binding_energy_eV": {"r²SCAN+rVV10": -0.95, "rev-vdW-DF2": -0.83, "optB88-vdW": -1.14, "spread": "0.31 eV (33%)"}, "vibrations": "estimated", "desorption": {"log10_prefactor_per_second_at_250_C": 19.1, "log10_rate_constant_per_second": {"r²SCAN+rVV10": [9.1, 11.0, 12.3], "rev-vdW-DF2": [10.5, 12.2, "at once"], "optB88-vdW": [6.9, 9.2, 10.8], "spread": [3.6, 3.0, null]}}}, "fastest_reaction_by_r²SCAN+rVV10_at_250_C": {"equation": "Hf(NMe₂)₄ → C₈H₂₃HfN₄* + H*, by C–H scission", "doubts": ["Some of these results are doubtful; see the notes after them."], "sort": "scission of one of its C–H bonds", "lengths_at_its_top_Å": {"C–H, parting": 1.75}, "reaction_energy_eV": {"r²SCAN+rVV10": -0.34, "rev-vdW-DF2": -0.14, "optB88-vdW": -0.43, "spread": "0.29 eV (85%)"}, "vibrations": "estimated", "log10_prefactor_per_second_at_250_C": 11.4, "notes_on_the_results": {"doubts": ["By r²SCAN+rVV10 at 250 °C its H could return within a second, so its rate holds only if that H is carried off.", "Its product has a HfC₈H₂₃N₄ with no bond to the face or the layer. Whether that would stay wasn't calculated.", "The search moved inhibitors by up to 1.7 Å across the face, and the energies include that. No barrier to those moves was calculated, so the layer may block more than this shows."]}}, "notes_on_the_results": {"doubts": ["The search moved inhibitors by up to 1.7 Å across the face, and the energies include that. No barrier to those moves was calculated, so the layer may block more than this shows."]}}, "HfO₂": {"note": "These take the layer as given, though r²SCAN+rVV10 doesn't show it to stay at 350 °C.", "cell": "1.19 nm², with 141 atoms in the slab and its layer, 1×1 k-points and a cutoff of 540 eV", "not_searched": ["The clean face's reaction Hf(NMe₂)₄ → Hf(NMe₂)₃* + NMe₂* wasn't searched here."], "whole_molecule": {"held_by": "no bond or hydrogen bond, going by distances", "shortest_distances_Å": {"its H to the face's Hf": 3.12}, "height_of_its_Hf_above_the_undisturbed_layer's_highest_heavy_atom_Å": 0.7, "bader_charge_of_the_bound_molecule_e": 0.01, "binding_energy_eV": {"r²SCAN+rVV10": -0.91, "rev-vdW-DF2": -0.73, "optB88-vdW": -1.19, "HSE06-D3(BJ)": -1.03, "ωB97M-V": -1.07, "spread": "0.46 eV (51%)"}, "vibrations": "estimated", "desorption": {"log10_prefactor_per_second_at_250_C": 19.1, "log10_rate_constant_per_second": {"r²SCAN+rVV10": [9.6, 11.4, 12.7], "rev-vdW-DF2": [11.7, "at once", "at once"], "optB88-vdW": [6.2, 8.7, 10.4], "HSE06-D3(BJ)": [8.1, 10.2, 11.6], "ωB97M-V": [7.7, 9.9, 11.4], "spread": [5.5, null, null]}}}, "other_reactions": [{"equation": "Hf(NMe₂)₄ → HfC₈H₂₄N₄(H)*, with what it took from the face in brackets", "doubts": ["Some of these results are doubtful; see the notes after them."], "r²SCAN+rVV10": {"reaction_energy_eV": -0.75}, "notes_on_the_results": {"doubts": ["At 250 °C its product mostly falls back.", "Its product has a HfC₈H₂₅N₄ with no bond to the face or the layer. Whether that would stay wasn't calculated."]}}, {"equation": "O–[C₃H₉Si]* + Hf(NMe₂)₄ → O–Hf(NMe₂)₃* + [C₃H₉Si]NMe₂, where the inhibitor's group is in square brackets", "doubts": ["Some of these results are doubtful; see the notes after them."], "r²SCAN+rVV10": {"reaction_energy_with_the_by_product_in_the_gas_eV": -0.14}, "notes_on_the_results": {"doubts": ["Its saddle wasn't followed down to the reactants and the products.", "Other bonds changed too, or an inhibitor was pushed up, and the energies include that."]}}]}}, "precursor_on_a_layer_with_one_molecule_missing": {"W(110)": {"note": "These take the layer as given, though r²SCAN+rVV10 doesn't show it to stay at 150 or 250 or 350 °C.", "cell": "1.48 nm², with 112 atoms in the slab and its layer, 2×2 k-points and a cutoff of 510 eV", "doubts": ["Some of these results are doubtful; see the notes after them."], "not_searched": ["No further reaction was searched, since in the learned potential the precursor reacts freely with the face itself."], "whole_molecule": {"held_by": "bonding of its Hf to the face's W and bonding of its N to the face's W", "shortest_distances_Å": {"its Hf to the face's W": 2.97}, "height_of_its_Hf_above_the_undisturbed_layer's_highest_heavy_atom_Å": -0.7, "bader_charge_of_the_bound_molecule_e": -0.31, "binding_energy_eV": {"r²SCAN+rVV10": -2.42, "rev-vdW-DF2": -2.01, "optB88-vdW": -2.23, "spread": "0.41 eV (17%)"}, "vibrations": "estimated", "desorption": {"log10_prefactor_per_second_at_250_C": 24.4, "log10_rate_constant_per_second": {"r²SCAN+rVV10": [-3.6, 1.7, 5.4], "rev-vdW-DF2": [1.3, 5.7, 8.7], "optB88-vdW": [-1.4, 3.6, 6.9], "spread": [4.9, 4.0, 3.3]}}}, "fastest_reaction_by_r²SCAN+rVV10_at_250_C": {"equation": "Hf(NMe₂)₄ → C₈H₂₃HfN₄* + H*, by C–H scission", "doubts": ["Some of these results are doubtful; see the notes after them."], "sort": "scission of one of its C–H bonds", "lengths_at_its_top_Å": {"C–H, parting": 1.49}, "reaction_energy_eV": {"r²SCAN+rVV10": -2.84, "rev-vdW-DF2": -2.28, "optB88-vdW": -2.33, "spread": "0.56 eV (20%)"}, "vibrations": "estimated", "log10_prefactor_per_second_at_250_C": 13.2, "notes_on_the_results": {"doubts": ["Its saddle wasn't followed down to the reactants and the products.", "The search moved inhibitors by up to 3.0 Å across the face, and the energies include that. No barrier to those moves was calculated, so the layer may block more than this shows."]}}, "notes_on_the_results": {"doubts": ["The search moved inhibitors by up to 3.1 Å across the face, and the energies include that. No barrier to those moves was calculated, so the layer may block more than this shows."]}}, "HfO₂": {"note": "These take the layer as given, though r²SCAN+rVV10 doesn't show it to stay at 350 °C.", "cell": "1.19 nm², with 129 atoms in the slab and its layer, 1×1 k-points and a cutoff of 540 eV", "not_searched": ["The clean face's reaction Hf(NMe₂)₄ → Hf(NMe₂)₃* + NMe₂* wasn't searched here."], "whole_molecule": {"held_by": "no bond or hydrogen bond, going by distances", "shortest_distances_Å": {"its H to the face's Hf": 2.71}, "height_of_its_Hf_above_the_undisturbed_layer's_highest_heavy_atom_Å": -0.5, "bader_charge_of_the_bound_molecule_e": 0.01, "binding_energy_eV": {"r²SCAN+rVV10": -1.07, "rev-vdW-DF2": -0.92, "optB88-vdW": -1.37, "HSE06-D3(BJ)": -1.29, "ωB97M-V": -1.19, "spread": "0.45 eV (42%)"}, "vibrations": "estimated", "desorption": {"log10_prefactor_per_second_at_250_C": 19.1, "log10_rate_constant_per_second": {"r²SCAN+rVV10": [7.7, 9.9, 11.4], "rev-vdW-DF2": [9.5, 11.3, 12.6], "optB88-vdW": [4.1, 7.0, 8.9], "HSE06-D3(BJ)": [5.1, 7.8, 9.6], "ωB97M-V": [6.2, 8.7, 10.3], "spread": [5.4, 4.3, 3.7]}}}, "other_reactions": [{"equation": "Hf(NMe₂)₄ → HfC₈H₂₄N₄(H)*, with what it took from the face in brackets", "doubts": ["Some of these results are doubtful; see the notes after them."], "r²SCAN+rVV10": {"reaction_energy_eV": -1.05}, "notes_on_the_results": {"doubts": ["At 250 °C its product mostly falls back.", "Its product has a HfC₈H₂₅N₄ with no bond to the face or the layer. Whether that would stay wasn't calculated."]}}, {"equation": "Hf(NMe₂)₄ → its products* (H–N formed)", "doubts": ["Some of these results are doubtful; see the notes after them."], "r²SCAN+rVV10": {"reaction_energy_eV": -1.58}, "notes_on_the_results": {"doubts": ["No barrier was found.", "At 250 °C its product mostly falls back.", "That nothing hinders its way from the gas is the learned potential's finding alone.", "Other bonds changed too, or an inhibitor was pushed up, and the energies include that."]}}]}}, "comparison": {"about": "These are calculated steps on ideal slabs, and no forecast of whether or where a film grows, even where the methods agree. A rule that we built on such steps called 22 of 50 published cases of selective deposition rightly (44%), where always saying “no selectivity” gets 25. What follows comes from the same states as the rates above. The precursor's uptake is how often an empty site gains it for at least a second. Where the bound molecule stays that long, every collision is assumed to count, less any that a calculated saddle before that state turns back. Otherwise it's the collisions times the chance of its likeliest reaction that leaves its central atom there. It has a range where a product can fall back or carry that atom off, or where the whole molecule, if it ignored its neighbours, would fill most sites but leaves within a second, as the further step that uses that state up takes a second or no time. Where r²SCAN+rVV10 has a by-product leave within that second, its calculated exit is the further step, and gives no range. By our own criterion the inhibitor stays where a lone molecule takes the layer's form within 100 s at 100 Pa, and then can't return to the gas within a second. A form that loses an H to a metal, or an acidic one to a bare metallic nitride's N or a metal's adsorbed O (whose hop to the metal is assumed), stays instead unless it's over 0.2 eV uphill in free energy, with that H adsorbed or gone as H₂ at 0.1 Pa, and always where we lack the H's energy. The layer is then taken to be complete, unless heat removes one of its molecules, or takes one over the top of a scission on a metal (other than a β hydrogen's), within a second, which may only thin it, and the precursor then has no rate. Nor has it where a form that wouldn't last crosses such a top, or loses one of two fragments other than H, sooner than it returns to the gas. Otherwise, where no form stays the surface is taken to be clean, though a few molecules may still break there, and where only another form does, whose layer wasn't calculated, the precursor has no rate. A layer is full by our own cut-off on what a further molecule gains, and a missing molecule's site is as it was before the inhibitor came. Further bonds, cross-links and reactions of a molecule's leftover ligands are left out, and only a few sorts of loss were searched. A form that has given off a by-product is assumed not to return, though on a hydroxylated oxide it might, by taking a neighbouring OH's proton.", "the_inhibitor's_fate": {"W(110)": {"note": "These leave out a possible way of decomposing, which wasn't searched.", "r²SCAN+rVV10": ["thins or decomposes", "thins or decomposes", "thins or decomposes"], "rev-vdW-DF2": ["thins or decomposes", "thins or decomposes", "thins or decomposes"], "optB88-vdW": ["thins or decomposes", "thins or decomposes", "thins or decomposes"]}, "HfO₂": {"r²SCAN+rVV10": ["stays", "stays", "thins or decomposes"], "optB88-vdW": ["stays", "stays", "thins or decomposes"], "HSE06-D3(BJ)": ["stays", "stays", "thins or decomposes"], "ωB97M-V": ["stays", "stays", "stays"]}}, "log10_of_the_precursor's_uptake_on_W(110)_over_that_on_HfO₂": {"without the inhibitor": {"r²SCAN+rVV10": [0.0, 0.0, 0.0], "rev-vdW-DF2": [0.0, 0.0, 0.2], "optB88-vdW": [0.0, 0.0, 0.0], "spread": [0.0, 0.0, 0.2]}}, "at_250_C": {"the inhibitor": "By r²SCAN+rVV10, on W(110) the inhibitor thins or decomposes, and on HfO₂ it stays. On W(110) heat breaks up a better-held molecule of the layer in very roughly 10^-6 s (C₃H₉Si* → CH₃* + C₂H₆Si*, +0.5 eV), though its fragments may rejoin. What that leaves can differ from the calculated gap. On HfO₂ heat removes a better-held molecule of the layer in about 10^3 s (C₃H₉OSi* + H* → C₃H₁₀OSi, +2.3 eV). What that leaves can differ from the calculated gap. On HfO₂ H₂O removes a better-held molecule of the layer in about 10^-1 s (C₃H₉OSi* + H₂O → C₃H₁₀OSi + OH*, +0.5 eV). What that leaves can differ from the calculated gap. On HfO₂ one more molecule would still lower the free energy, by about 0.2 eV, so a real layer may be denser, and may block better. By rev-vdW-DF2, on HfO₂ it reacts too slowly to stay. The film's own surface is like HfO₂, so in this model further doses of the inhibitor would fare on the film as they do there.", "without the inhibitor": "By r²SCAN+rVV10, on W(110) the precursor binds by 4.0 eV and stays, and is assumed to be taken up at every collision, which is an upper limit, as any barrier on its way in is left out. On HfO₂ the precursor is taken up by reacting (O–H* + Hf(NMe₂)₄ → O–Hf(NMe₂)₃* + HNMe₂), at about 10^4 s⁻¹. Its calculated uptake is within tenfold on the two by all 3 methods. It's over 1 s⁻¹ on both by all 3 methods."}}, "run_times": {"about": "Measured hours of all the calculations that this pair draws on, most of which other records share. A card is a GPU.", "programs": ["dft", "dft", "PET-MAD-S 1.6.0", "simple-dftd3 1.7"], "r²SCAN+rVV10": {"core_hours": 1505.16}, "rev-vdW-DF2": {"core_hours": 180.1}, "optB88-vdW": {"core_hours": 163.73}, "HSE06-D3(BJ)": {"core_hours": 3.57, "card_hours": 0.4}, "ωB97M-V": {"core_hours": 10.38, "card_hours": 0.87}, "searches, and other runs": {"core_hours": 633.71, "card_hours": 0.38}}}